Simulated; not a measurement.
{"formula": "FePO4", "space_group": "P3_121", "property": "relaxed structure and formation energy", "method": {"name": "r²SCAN+U (U = 2.5 eV on Fe)", "program": "dft", "known_error": "On oxides and halides with a U in our tests, it missed measured formation enthalpies by 0.03 eV per atom and volumes by 1% on average. Its competing phases and elements may have used any of our builds. Put on one zero, their energies agreed within 0.13 meV per atom in nine of ten, but about one magnetic run in fifty ended in another state."}, "notes": ["A learned potential took the relaxation's first steps, and DFT finished it. No distortion of lower symmetry was looked for, except any that an order of spins or orbitals brings, so the crystal may be unstable against one.", "The hull is built from a list of measured and predicted phases of these elements, in the same method. Most of those were relaxed by a learned potential and then loosely by DFT, which in a few left the potential's cell as it was.", "The energies of the metals with a U, and of O₂, F₂ and Cl₂, each have a shift that is fitted to measured formation enthalpies.", "A label such as O1 counts that element's sites, in the structure's order.", "The formation energy is relative to Fe's fitted energy, black P (measured enthalpies usually start from red P or else from white P, which lies higher) and O₂'s fitted energy.", "A real form can lie above another if it is made at high pressure or temperature. DFT can also misrank two forms, as r²SCAN puts rutile above anatase, and hcp Co above bcc.", "Its gap is called direct or indirect in the zone of the magnetic cell, which is twice as large as the crystal's primitive cell and folds its bands.", "In our tests on oxides, the gap in r²SCAN with a U missed measured ones by 0.5 eV on average, and was about as often too wide as too narrow.", "r²SCAN+U can choose the wrong magnetic order, or give one to a crystal that really has none."], "values": {"formation_energy_eV_per_atom": -2.181, "energy_above_hull_meV_per_atom": 16, "band_gap_eV": 3.01, "gap_is_direct": true, "least_direct_gap_eV": 3.01, "density_g_per_cm3": 3.02, "volume_Å3_per_atom": 13.84, "magnetic_order": "antiferromagnetic", "kind_of_order_is_decided_in_this_method": true, "net_moment_μB_per_formula_unit": 0.0, "dimensions_of_bonding": 3, "is_polar": false, "nearest_neighbours_Å": {"P–O": 1.53, "Fe–O": 1.86}, "neighbours": {"Fe": "4 O (2 at 1.86 and 2 at 1.88 Å) [FeO₄ tetrahedron, angles 105 to 114°]", "P": "4 O (2 at 1.53 and 2 at 1.54 Å)", "O1": "1 P at 1.54 Å and 1 Fe at 1.86 Å (P–O–Fe 138°)", "O2": "1 P at 1.53 Å and 1 Fe at 1.88 Å (P–O–Fe 136°)"}, "lowest_mixture_of_other_formulas": [{"formula": "Fe4(P2O7)3", "space_group": "P2_1/c", "share_of_atoms": 0.646, "formation_energy_eV_per_atom": -2.243, "structure_is_from": "the Materials Project"}, {"formula": "Fe4O3(PO4)2", "space_group": "P-1", "share_of_atoms": 0.354, "formation_energy_eV_per_atom": -2.043, "structure_is_by_analogy": true}], "energy_above_that_mixture_meV_per_atom": -9}, "measured": ["Measured at 293 K: a = 5.027 Å and c = 11.234 Å (Goiffon et al., Revue de Chimie Minerale 23, 99, 1986; COD 1518115). The relaxed volume is 1.3% larger. In the measured cell, the relaxed fractional coordinates put every atom within 0.03 Å of its measured place.", "The measured magnetic order is antiferromagnetic, by neutron diffraction, on a powder, at low temperature (Battle et al., Journal of Physics C: Solid State Physics, 1982).", "The measured Néel temperature is 24 K, by susceptibility, neutrons and Mössbauer spectroscopy, on a powder (Battle et al., Journal of Physics C: Solid State Physics, 1982).", "The measured direction of the moments is along c, below 17 K, by neutron diffraction and Mössbauer spectroscopy, on a powder (Battle et al., Journal of Physics C: Solid State Physics, 1982).", "The measured bulk modulus is 24.2 ± 1.2 GPa, at room temperature, by neutron diffraction under pressure, on a powder (Bull et al., Materials Advances, 2021).", "The measured pressure of the first change of structure is about 2.1 GPa, to an orthorhombic Cmcm structure and an amorphous phase, at room temperature, by x-ray diffraction, on a powder (Mittal et al., arXiv:0903.1550, 2009).", "The measured standard entropy is 20.37 J/(K·mol of atoms), at 298.15 K, from the measured heat capacity (Shi et al., Journal of Chemical Thermodynamics, 2013).", "The measured isomer shift of its Fe atoms is 0.261 mm/s, against α-iron, at room temperature, by Mössbauer spectroscopy, on a powder (Mittal et al., arXiv:0903.1550, 2009).", "The measured quadrupole splitting of its Fe atoms is 0.631 mm/s, at room temperature, by Mössbauer spectroscopy, on a powder (Mittal et al., arXiv:0903.1550, 2009).", "A real order can be non-collinear, or repeat over a longer distance than any of the few arrangements that are calculated.", "Measured: density 3.02 g/cm³ (α, trigonal).", "Measured: density 3.05 g/cm³ (α).", "Measured: density 3.05 g/cm³ (α, trigonal, 298 K, average of several determinations, X-ray crystal structure).", "Measured: formation enthalpy -1267 kJ/mol (α, 298 K).", "Measured: volume 13.73 Å³/atom (diffraction).", "Measured: volume 13.94 Å³/atom (diffraction)."], "structure": {"cell": {"a": 5.044, "c": 11.308}, "sites": [["Fe", "3a", 0.4571, 0, "1/3"], ["P", "3b", 0.455, 0, "5/6"], ["O", "6c", 0.0969, 0.6799, 0.2708], ["O", "6c", 0.1444, 0.7348, 0.7931]], "relaxed_in": "r²SCAN+U (U = 2.5 eV on Fe)", "before_relaxation": {"source": "a measured one from the Crystallography Open Database", "space_group": "P3_121", "cell": {"a": 5.027, "c": 11.234}, "sites": [["Fe", "3a", 0.4578, 0, "1/3"], ["P", "3b", 0.4562, 0, "5/6"], ["O", "6c", 0.098, 0.684, 0.2702], ["O", "6c", 0.147, 0.735, 0.7916]]}}, "notes_on_the_results": {"notes": ["Through its 4 O, Fe shares corners with 4 P. Through its 4 O, P shares corners with 4 Fe.", "The crystal lies 16 meV per atom above another structure of this formula, one from the Materials Project in space group P-1. That structure has a formation energy of −2.197 eV per atom and 13.0 Å³ per atom, and is listed with 12 atoms in its primitive cell. On its own mesh of k-points, that structure's gap is 2.9 eV in r²SCAN+U (a full calculation may find another magnetic order, and a gap that differs by about 1 eV).", "The relaxed crystal is itself among the listed phases, one from the Materials Project, and the Materials Project or the COD lists a sample in its space group.", "Occupations of the d shells' natural orbitals, out of 1 for each spin, with U = 2.5 eV on Fe: Fe, majority 0.99 × 5 and minority 0.22, 0.18, 0.14, 0.13, 0.11."]}, "run_times": {"relaxation_and_ground_state": ["r²SCAN+U single point, 7 runs: from 7 s (18 atoms, 50 k-points, light settings) to 23 s (36 atoms, 25 k-points, spin-polarised, light settings) on 4 vCPUs (AMD EPYC), summing to 1.9 min.", "r²SCAN+U single point, 7 runs (spin-polarised): from 14 s (36 atoms, 36 k-points, light settings) to 29 s (36 atoms, 128 k-points) on 16 vCPUs (AMD EPYC), summing to 2.1 min.", "r²SCAN+U relaxation (18 atoms, 50 k-points, spin-polarised, 6 steps): 19 s on 16 vCPUs (AMD EPYC).", "r²SCAN+U single point with band energies, 2 runs (36 atoms, 128 k-points, spin-polarised): 35 s (bands at 14 k-points) and 57 s (bands at 33 k-points) on 16 vCPUs (AMD EPYC).", "Together these used 71 vCPU-minutes."]}}